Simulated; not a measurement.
{"formula": "Ta5Tc3", "space_group": "P4/mmm", "property": "orbital make-up of the electronic states", "method": {"name": "r²SCAN, with Löwdin's projections of the states", "program": "our DFT code", "known_error": "In our tests on 61 crystals, our DFT code and VASP agreed within 0.05 eV on a centre and 1 point on a share nine times in ten, but another choice of orbitals often changes a share by 10 to 60% of itself, and typically moves a centre by 0.1 eV, or by 0.3 for an early metal's d and 0.7 for a metal's p."}, "notes": ["Our DFT code projects the states on free atoms' orbitals, made orthogonal by Löwdin's method, and our own script averages over energy, so counts and shares are approximate.", "A shell's centre is the mean energy of the middle 80% of its filled states, over all its element's atoms, and its marks are the means around their 10% and 90% points. Its count includes its share of the bonds, so a formally empty shell has one too.", "Energies are from the Fermi level, and states are counted down to −12 eV, or −17 for Ta 5d. A shell may have gaps between its marks, so its centre is a mean and needn't be a level. Weight in a distant band can pull a mark far out, and the centre too.", "Densities of states are of both spins, and are converged to about 5%, except beside narrow peaks and in dips. Those at the Fermi level are averaged over about 0.1 eV, so beside a steep edge they take in its tail.", "The rest of the states lies in shells that aren't named, such as most elements' outer s, or in no orbital, as between the atoms. Most metals' empty p shells aren't projected on, so their neighbours' counts and shares take in part of that weight.", "These states are calculated without spin–orbit coupling, which would split Ta 5d."], "structure": {"cell": {"a": 3.182, "c": 13.005}, "sites": [["Ta", "1a", 0, 0, 0], ["Ta", "2g", 0, 0, 0.2422], ["Ta", "2h", 0.5, 0.5, 0.3794], ["Tc", "1b", 0, 0, 0.5], ["Tc", "2h", 0.5, 0.5, 0.122]], "relaxed_in": "r²SCAN", "starting_structure": "a calculated one from the Alexandria database"}, "values": {"filled_shells": {"Ta 5d": {"electrons_per_atom": 3.9, "centre_eV": -2.68, "lower_mark_eV": -4.7, "upper_mark_eV": -1.0}, "Tc 4d": {"electrons_per_atom": 6.2, "centre_eV": -2.78, "lower_mark_eV": -4.7, "upper_mark_eV": -1.2}}, "states_at_the_fermi_level_per_eV_per_atom": 0.29, "mean_states_per_eV_per_atom_in_ranges_from_the_fermi_level": {"−1.5 to 0 eV": 0.73, "−0.3 to 0 eV": 0.3, "0 to 0.3 eV": 0.31, "0 to 1.5 eV": 0.58}, "shares_at_the_fermi_level_percent": {"Ta 5d": 54, "Tc 4d": 20, "the rest": 26}, "states_at_the_fermi_level_per_eV_per_atom_of_its_element": {"Ta 5d": 0.25, "Tc 4d": 0.16}}, "ground_state": {"method": "r²SCAN", "program": "our DFT code", "energy_above_hull_meV_per_atom": 0, "magnetic_order": "none"}, "repeats": [{"of": "the analysis of the shells", "report": ["Our own script projected VASP's r²SCAN states of our DFT code's structure on free atoms' orbitals, made orthogonal by Löwdin's method, so counts and shares are approximate.", "Filled states per atom, of the shells that this analysis covers, with their centre, and in brackets their mean energies around the 10% and the 90% mark: Ta 5d, 3.9 electrons at −2.67 eV (−4.73 to −0.97); Tc 4d, 6.2 electrons at −2.78 eV (−4.65 to −1.24).", "Energies are from the Fermi level, and states are counted down to −12 eV, or −17 for Ta 5d. A shell may have gaps between its marks, and a little weight in a distant band can pull either one far out."]}, {"of": "the analysis of the Fermi level", "report": ["Our own script projected VASP's r²SCAN states of our DFT code's structure on free atoms' orbitals, made orthogonal by Löwdin's method, so counts and shares are approximate.", "States at the Fermi level, per eV and per atom of each element: Ta 5d 0.252 and Tc 4d 0.159. So the states there are 54% Ta 5d, 20% Tc 4d and 26% in other orbitals.", "All the states, of both spins, per eV and atom: 0.292 at the Fermi level. Below it they average 0.302 over 0.3 eV and 0.737 over 1.5 eV, and above it 0.305 and 0.582.", "Within 1.5 eV of the Fermi level, and averaged over about 0.1 eV, that density is highest (1.62) at the lower end of that range. It is lowest (0.29) at −0.05 eV."]}], "notes_on_the_results": {"notes": ["Within 1.5 eV of the Fermi level the density of states, per eV and atom and averaged over about 0.1 eV, is highest (1.62) at the lower end of that range. Within 1.5 eV of the Fermi level it is lowest (0.29) at the Fermi level."]}, "run_times": {"this_property": ["Our DFT code, r²SCAN single point with density of states (8 atoms, 363 k-points, 2,205-point k-mesh for the density of states): 15 s on 16 vCPUs (Intel Xeon)."]}}